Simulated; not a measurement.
{"formula": "C22H15Cl2O6P", "space_group": "P1", "property": "spin–orbit splittings at the band edges", "method": {"name": "r²SCAN with spin–orbit coupling", "program": "dft", "known_error": "In our tests on 11 semiconductors with no atom heavier than tellurium, r²SCAN's split-off energies were typically 5% under the measured ones (in Carrier and Wei, arXiv:cond-mat/0403409), while its gaps are usually too narrow, and its spin splittings have had only one test against measurement (Sakano et al., arXiv:1205.3005)."}, "notes": ["The bands, and so the gap, were made self-consistent with spin–orbit coupling, with no atom moved.", "Coordinates of k are in the reciprocal axes of the conventional cell.", "The remaining notes are on the crystal's structure and ground state.", "In a crystal of molecules, the gap in r²SCAN+rVV10 was typically 35 to 45% narrower than by G₀W₀ in our tests."], "values": {"r²SCAN_gap_without_the_coupling_eV": 3.74, "r²SCAN_gap_with_the_coupling_eV": 3.74, "valence_top_at": "near k = (0.12, 0.33, −0.58)", "conduction_bottom_at": "near k = (0.27, 0.33, −0.38)", "valence_spin_splitting_meV": 1, "conduction_spin_splitting_meV": 1}, "structure": {"cell": {"a": 7.817, "b": 8.312, "c": 9.404, "alpha": 97.98, "beta": 110.21, "gamma": 111.32}, "sites": [["C", "1a", 0, 0, 0], ["C", "1a", 0.0001, 0.6453, 0.2061], ["C", "1a", 0.0702, 0.2239, 0.7336], ["C", "1a", 0.1172, 0.358, 0.8674], ["C", "1a", 0.1284, 0.1356, 0.4945], ["C", "1a", 0.168, 0.2722, 0.6354], ["C", "1a", 0.2582, 0.5357, 0.9032], ["C", "1a", 0.3094, 0.451, 0.6723], ["C", "1a", 0.3547, 0.5819, 0.8055], ["C", "1a", 0.45, 0.0469, 0.8492], ["C", "1a", 0.533, 0.0388, 0.0035], ["C", "1a", 0.5428, 0.0376, 0.748], ["C", "1a", 0.5673, 0.5421, 0.3384], ["C", "1a", 0.5999, 0.8625, 0.398], ["C", "1a", 0.6339, 0.4199, 0.3954], ["C", "1a", 0.6499, 0.7158, 0.4399], ["C", "1a", 0.7143, 0.0238, 0.061], ["C", "1a", 0.7221, 0.02, 0.8046], ["C", "1a", 0.7801, 0.4721, 0.5509], ["C", "1a", 0.7971, 0.7686, 0.5952], ["C", "1a", 0.8077, 0.015, 0.9604], ["C", "1a", 0.8636, 0.6467, 0.6525], ["H", "1a", 0.0421, 0.3266, 0.9445], ["H", "1a", 0.1292, 0.7441, 0.1972], ["H", "1a", 0.1559, 0.1112, 0.2978], ["H", "1a", 0.2937, 0.6374, 1.0084], ["H", "1a", 0.3092, 0.0586, 0.8069], ["H", "1a", 0.3841, 0.4849, 0.5954], ["H", "1a", 0.4659, 0.7192, 0.8334], ["H", "1a", 0.4535, 0.5045, 0.2182], ["H", "1a", 0.4537, 0.0405, 0.0778], ["H", "1a", 0.4758, 0.0424, 0.6278], ["H", "1a", 0.5715, 0.2828, 0.3196], ["H", "1a", 0.7797, 0.0159, 0.1803], ["H", "1a", 0.8304, 0.3752, 0.5933], ["H", "1a", 0.9779, 0.6855, 0.7723], ["H", "1a", 0.9546, 0.7061, 0.2873], ["P", "1a", 0.8689, 0, 0.6974], ["O", "1a", 0.0427, 0.9728, 0.4733], ["O", "1a", 0.0434, 0.9859, 0.8773], ["O", "1a", 0.1137, 0.0021, 0.1293], ["O", "1a", 0.1955, 0.207, 0.3966], ["O", "1a", 0.4804, 0.8556, 0.2715], ["O", "1a", 0.7084, 0.0152, 0.5221], ["Cl", "1a", 0.0702, 0.4815, 0.2775], ["Cl", "1a", 0.7915, 0.5471, 0.0136]], "relaxed_in": "r²SCAN+rVV10", "starting_structure": "a measured one from the Crystallography Open Database"}, "ground_state": {"method": "r²SCAN+rVV10", "program": "dft", "energy_above_hull_meV_per_atom": 253, "magnetic_order": "none"}, "notes_on_the_results": {"notes": ["Without the coupling, neither edge is a threefold level that lies clear of the other bands, so no split-off energy is given.", "Spins at the valence edge: the band's two branches lie 1.0 meV apart. The edge lies 0.149 Å⁻¹ from the zone-boundary point k = (0, 0.5, −0.5), where time reversal makes them meet, and 1.2 meV higher than the band there. That is more than the splitting, so the edge has been moved by something else, and no linear coefficient describes it.", "Spins at the conduction edge: the band's two branches lie within 1 meV of each other. The edge is a valley away from the k-points at which time reversal makes them meet, so it has no linear coefficient.", "The remaining notes are on the crystal's structure and ground state.", "Its volume ends 5% smaller than in the measured structure from which it began. The calculation leaves out thermal and zero-point expansion."]}, "run_times": {"this_property": ["r²SCAN single point, 2 runs (46 atoms): 8 s (3×3×3 k-mesh) and 20 s (80 k-points) on 16 vCPUs (AMD EPYC).", "r²SCAN single point with band energies, 3 runs (46 atoms, 3×3×3 k-mesh): from 12 s (bands at 15 k-points) to 43 s (bands at 105 k-points) on 16 vCPUs (AMD EPYC), summing to 81 s.", "r²SCAN+SOC single point with band energies (46 atoms, 3×3×3 k-mesh, with a search for the band edges over many further k-points): 2.6 min on 16 vCPUs (AMD EPYC).", "Together these used 71 vCPU-minutes."]}}